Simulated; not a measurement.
{"formula": "RaEuF5", "space_group": "C2/c", "property": "magnetic ordering temperature, exchange couplings and magnons", "method": {"name": "r²SCAN+U (U = 5.4 eV on Eu) linear response, with a classical Monte Carlo", "program": "The DFT code and UppASD 6.0.2", "known_error": "Our tests had too few crystals with such spins to give its error."}, "notes": ["These values belong to the calculated collinear order, which may well not be the real one, and another order would have others.", "The spins are turned slightly, with all the electrons free to relax, and the energy is mapped on E = −Σ J e·e over pairs of unit vectors, so a positive J favours parallel spins.", "The response is on a k-mesh of 80 points, with 152 empty bands and a smearing of 0.05 eV.", "The Curie–Weiss temperature is much rougher than an ordering temperature, and can have the wrong sign where couplings compete.", "With the same couplings, quantum spins S would have mean-field and Curie–Weiss temperatures (S + 1)/S times as large as these classical ones.", "The model leaves out the spins' dipolar energy, which matters where they order at a few kelvin.", "With a U the couplings and magnons may still be too strong. Classical spins order too low, which can hide that in the temperature.", "The values leave out spin–orbit coupling.", "The remaining notes are on the crystal's structure and ground state.", "Nearly all the compounds of Ra from which the hull is built are copies of like elements' compounds, so a missing competing phase is likelier than usual.", "r²SCAN puts Eu's filled 4f levels too high, which narrows the gap of a compound of divalent Eu or closes it, and its volume can be 5% too small. It also binds trivalent Eu too weakly, by about 0.6 eV for each Eu atom beyond its usual error, in our test against measurement.", "Beside the open 4f shell of trivalent Ce, Eu or Yb, the gap in r²SCAN usually opens at the 4f levels, and was 4 to 8 times too narrow in our tests on five oxides.", "With spin–orbit coupling a gap in r²SCAN is usually too narrow, so it needn't be nearer the real one than the gap without.", "r²SCAN can choose the wrong magnetic order, or give one to a crystal that really has none."], "caution": "Some of these results are doubtful; see the notes after them.", "values": {"neel_temperature_K": null}, "structure": {"cell": {"a": 4.531, "b": 16.647, "c": 6.057, "beta": 92.57}, "sites": [["Ra", "4e", 0, 0.1726, 0.25], ["Eu", "4e", 0, 0.4271, 0.25], ["F", "4e", 0, 0.885, 0.25], ["F", "8f", 0.0142, 0.3167, 0.0147], ["F", "8f", 0.2213, 0.4644, 0.5933]], "relaxed_in": "r²SCAN", "starting_structure": "a guess, made by putting other elements into another crystal's structure, with its cell estimated from like compounds, by learned potentials and a fit to DFT's volumes"}, "ground_state": {"method": "r²SCAN", "program": "dft", "energy_above_hull_meV_per_atom": 0, "magnetic_order": "antiferromagnetic", "kind_of_order_is_decided_in_this_method": false}, "notes_on_the_results": {"notes": ["None of the figures below is given as a value, since its Eu has the moment of the trivalent ion, whose real orbital moment cancels its spin, so that the real crystal may lack the model's spins on Eu.", "In this calculation it is an insulator. Its spins are Eu 6.00 μB, with what they induce around them.", "The chief couplings in meV, each with the first atom's number of such neighbours and how their spins lie: Eu–Eu −0.02 (2 at 3.88 Å, opposed), −0.06 (2 at 4.53 Å, parallel).", "All of one atom's couplings add up to: Eu −0.08 meV. In such a sum each counts as positive where it favours this order. The model fades them out between 7 and 14 Å, and each sum is of the faded ones, though the chief couplings are given whole. In the model, parallel spins lie 0.04 meV per spin above this order, with the structure held.", "Cooled in UppASD, the model ends in a spiral or canted state, 0.13 meV per spin below this order. In that state the Eu–Eu pairs at 4.53 Å that are parallel in this order have a mean cosine of −1.00, and the Eu–Eu pairs at 6.06 Å that are opposed in this order have a mean cosine of +1.00.", "In a classical Monte Carlo (UppASD) the cooled state orders at 0.28 K, against 0.68 K in mean field. That state isn't the collinear order that was calculated. Couplings from small turns may not hold so far from the calculated order, so they suggest only that turning some spins would lower it. In one direction its order has next to no stiffness, since its layers or chains are hardly coupled or since couplings cancel, and a lone layer or chain of such spins never quite orders. So the Monte Carlo's figure is only an estimate: the temperature at which the order spreads across the finite sample that was simulated, or across one of its layers. Whether and where the real crystal orders would depend on its anisotropy and on quantum fluctuations, which are left out. The Curie–Weiss temperature is −0.62 K for these classical spins.", "In our tests this response put near neighbours' couplings up to about 4 meV too far in favour of the order that it started from. With couplings as weak as these, that can decide whether the order is stable, and raise its temperature and its magnons' energies and speeds.", "The remaining notes are on the crystal's structure and ground state.", "Its Eu has a moment of about 6 μB, which marks it as trivalent, or nearly so. The real trivalent ion has no moment in its ground state, since its orbital moment, which is left out here, cancels its spin. r²SCAN also puts its one empty majority-spin 4f level at or just above the Fermi level, which closes any real gap or makes it far too narrow.", "The magnetic order is undecided, since the lowest states are too close to rank with confidence.", "The gap depends on the order: in r²SCAN and on the same k-points, another state, with a net moment of 6.0 μB per formula unit, has a gap that is 0.07 eV narrower."]}, "run_times": {"this_property": ["r²SCAN+U single point (14 atoms, 72 k-points, spin-polarised, light settings): 3.6 min on 4 vCPUs (Intel Xeon).", "r²SCAN+U single point with exchange couplings (14 atoms, 80 k-points, spin-polarised): 2.1 min on 16 vCPUs (AMD EPYC).", "UppASD, classical Heisenberg Monte Carlo temperature scan with the model's ground state (2 spins and 94 couplings per cell, supercells of some thousands of spins): 34 s on 16 vCPUs (AMD EPYC).", "Together these used 57 vCPU-minutes."]}}